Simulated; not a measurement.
{"formula": "RaSrCu2O4", "space_group": "P4/mmm", "property": "electric field gradients and quadrupole couplings", "method": {"name": "r²SCAN+U (U = 3 eV on Cu)", "program": "dft", "known_error": "In our tests on 74 crystals, none a known magnet or with a U, 83 quadrupole couplings lay typically 10% from the measured ones, but small ones can be far off, and in four salts with nearly degenerate d orbitals Fe's Mössbauer splittings were mostly 1.6 to 3 times too large."}, "notes": ["The gradients are for atoms at rest. Vzz is the tensor's principal value of largest size. A coupling is the size of eQVzz/h, for the isotope's tabulated quadrupole moment Q (Stone, IAEA, INDC(NDS)-0833, 2021).", "We haven't compared a gradient at Ra with measurement, so the known error doesn't cover it.", "The gradients are those of the magnetic state, whose order, uneven filling of the orbitals or slight distortion can give a site a gradient or an asymmetry that the structure's symmetry forbids. Where it makes a site's atoms differ, the largest is given. An NQR line leaves out the hyperfine field of that order, which would split it.", "The values leave out spin–orbit coupling.", "The remaining notes are on the crystal's structure and ground state.", "Nearly all the compounds of Ra from which the hull is built are copies of like elements' compounds, so a missing competing phase is likelier than usual.", "In our tests on ten oxides and oxychlorides of divalent Cu, the gap in r²SCAN with a U missed measured ones by 0.4 eV on average, and was from 1.0 too narrow to 0.4 too wide.", "r²SCAN+U can choose the wrong magnetic order, or give one to a crystal that really has none."], "caution": "The crystal's structure or ground state is in some doubt; see the notes after the results.", "structure": {"cell": {"a": 3.966, "c": 7.431}, "sites": [["Ra", "1a", 0, 0, 0], ["Sr", "1b", 0, 0, 0.5], ["Cu", "2h", 0.5, 0.5, 0.2786], ["O", "4i", 0, 0.5, 0.2732]], "relaxed_in": "r²SCAN+U (U = 3 eV on Cu)", "starting_structure": "a guess, made by putting other elements into another crystal's structure, with its cell estimated from like compounds, by learned potentials and a fit to DFT's volumes"}, "values": {"sites": {"Ra": {"Vzz_1e21_V_per_m2": -63.2, "asymmetry": 0.0}, "Sr": {"Vzz_1e21_V_per_m2": -5.74, "asymmetry": 0.0, "isotope": "87Sr", "quadrupole_coupling_size_MHz": 42.3, "highest_NQR_line_MHz": 7.05}, "Cu": {"Vzz_1e21_V_per_m2": -2.78, "asymmetry": 0.0, "Vzz_axis": "along c", "isotope": "63Cu", "quadrupole_coupling_size_MHz": 14.8, "highest_NQR_line_MHz": 7.38}, "O": {"Vzz_1e21_V_per_m2": 13.5, "asymmetry": 0.51, "isotope": "17O", "quadrupole_coupling_size_MHz": 8.34, "highest_NQR_line_MHz": 2.39}}}, "ground_state": {"method": "r²SCAN+U", "program": "dft", "energy_above_hull_meV_per_atom": 51, "magnetic_order": "antiferromagnetic"}, "notes_on_the_results": {"notes": ["By Löwdin's projections, Cu's d orbitals hold 9.36 electrons, and dxy + dx²−y² − (dxz + dyz)/2 − dz² is −0.48, with z along the axis of Vzz. These counts move charge from anions to cations, so they compare only between sites with like neighbours, and to about 0.03 electron. A positive imbalance makes Vzz more positive, but uneven p orbitals, which aren't counted, often outweigh it.", "The remaining notes are on the crystal's structure and ground state.", "In rougher runs, whose k-points may differ, another magnetic order lies only 1.5 meV per Cu above the one that is given, and has a gap in r²SCAN+U that is about 0.4 eV narrower.", "The electrons with a U may settle in several states, and this is the lowest that a search found in this cell."]}, "run_times": {"this_property": ["r²SCAN+U single point with electric field gradients (16 atoms, 200 k-points, spin-polarised): 67 s on 4 vCPUs (Intel Xeon).", "r²SCAN+U single point (16 atoms, 200 k-points, spin-polarised): 90 s on 4 vCPUs (Intel Xeon).", "Together these used 10 vCPU-minutes."]}}